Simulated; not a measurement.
{"formula": "Ag4Sn3Te8", "space_group": "R-3m", "property": "Bader charges", "method": {"name": "r²SCAN+rVV10, with Bader's analysis of the density", "program": "our DFT code", "known_error": "In our tests on over 100 crystals, our DFT code's and VASP's mean charges of an element differed by 0.01 e in the median, and by about 0.3 e at most, in perchlorates, where our DFT code's match a calculation with all the electrons."}, "notes": ["Sites are numbered by element in the order of the structure's list, and are given only where an element's atoms differ by 0.05 e or more.", "A Bader charge is not an oxidation state: in a salt it's usually smaller, and in an alloy it also counts how the atoms share the space.", "Our own script averages the atoms' charges, and gives any maximum of the density on a bond between two like atoms of a non-metal or metalloid to those atoms.", "Electrons between the atoms, as in an electride, count as an atom's unless the density has a maximum there.", "The values leave out spin–orbit coupling."], "structure": {"cell": {"a": 8.502, "c": 21.431}, "sites": [["Ag", "3a", 0, 0, 0], ["Ag", "3b", 0, 0, 0.5], ["Ag", "6c", 0, 0, 0.3721], ["Sn", "9d", 0.5, 0, 0.5], ["Te", "6c", 0, 0, 0.246], ["Te", "18h", 0.1571, 0.8429, 0.085]], "relaxed_in": "r²SCAN+rVV10", "starting_structure": "a calculated one from the Alexandria database"}, "values": {"mean_charges_e": {"Ag": 0.18, "Sn": 0.88, "Te": -0.42}, "charges_of_unlike_sites_e": {"Ag1": 0.22, "Ag2": 0.22, "Ag3": 0.13, "Te1": -0.49, "Te2": -0.4}, "mean_basin_volumes_Å3": {"Ag": 22.1, "Sn": 21.2, "Te": 36.9}}, "ground_state": {"method": "r²SCAN+rVV10", "program": "our DFT code", "energy_above_hull_meV_per_atom": 72, "magnetic_order": "none"}, "run_times": {"this_property": ["Our DFT code, r²SCAN+rVV10 single point with Bader charges (15 atoms, 6×6×6 k-mesh): 13 s on 16 vCPUs (AMD EPYC)."]}}